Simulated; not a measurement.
{"fragment": "CF2C(O)O", "formula": "C2O2F2", "covered_by": "F*, 8 in the cell, or 7.8 a nm²", "face": "Ir(111)", "about": "Part of a network of reactions for the thermal atomic layer deposition of Ir on itself. The slab was cut from the crystal at rev-vdW-DF2's lattice (a = 3.859 Å), and is 11.1 Å thick, with its lowest 67% of atoms held. In rev-vdW-DF2's tests of this slab with Cl, CO and an adatom, a finer k-mesh than the energies' moved an energy of adsorption by up to 0.02 eV (1.0%), a wider cell (where the site was the same) by 0.05 eV (2.3%), and more held layers by 0.06 eV (2.9%), where the percentages are of those energies' mean size.", "method": "Plane-wave PAW DFT in our DFT code. rev-vdW-DF2 made the structures and vibrations, from starts that learned potentials proposed, and r²SCAN+rVV10, optB88-vdW and RPBE are single points on those structures. optB88-vdW is close kin to rev-vdW-DF2, so their agreement shows little. RPBE has no dispersion, so it binds large fragments too weakly, to the slab and to each other. A star marks what is adsorbed. Energies are electronic, with no zero-point energy unless they say so. PET-MAD ran with D3 dispersion. The slab is Ir96, with its lowest 64 atoms held, in a cell of 1.03 nm² by 27.5 Å, with a dipole correction. Its k-mesh is 2×2 shifted for structures and 3×3 shifted for energies, which are extrapolated from a Gaussian smearing of 0.2 eV. Each energy had a search for lower electronic states. rev-vdW-DF2's also tested for a magnet, and the other methods have spin only where it found one. In a bond or a structure the slab's atoms are marked (s) and the layer's (l), and z is from the slab's highest atom under the layer alone. Atoms count as bonded within 1.22 times the sum of their covalent radii plus 0.1 Å, and hollows of different stacking aren't told apart. Wavenumbers are with the slab held still, so by the reduced mass the stretch of a bond to one of its atoms is too low, by up to about half where that atom is much the lighter. The layer is held still too, so the stretch of a heavy atom's bond to one of its light atoms can be several times too low. The layer's copies are spectators, and whatever the equation names is added to them. Every structure has that same count, which stay whole on the slab but are arranged anew, and its energy is taken against the layer alone, as its own search arranged it, which needn't be the lowest way. What is added can squeeze the spectators into the rest of a small cell, which can cost more than on a wide face at this coverage. Only a metal atom that is added, bare or in a complex, may bond to spectators, and not if one of its ligands is their like. Any other bond to one counts as another species, and so as another step. Whether such a layer would form, or last at a process's temperature, isn't tested here.", "the_layer_alone_in_rev-vdW-DF2": {"copies_by_their_bonds": {"F to 1 Ir": 8}}, "known_errors": ["Against 9 binding energies of H, O and small molecules on Ru, Rh and Ir, derived from measurements, the mean absolute error was 0.33 eV (29% of the mean size) in rev-vdW-DF2, 0.49 (43%) in r²SCAN+rVV10, 0.33 (29%) in optB88-vdW and 0.29 (25%) in RPBE. In rev-vdW-DF2, all of them were too strong. RPBE's error is mostly that of NH₃ and two alkanes, which it binds too weakly or not at all. In rev-vdW-DF2, 7 differences between them of over 0.2 eV (0.61 on average) were 25% off, and 100% had the right sign. So rev-vdW-DF2 missed our pass mark (0.2 eV and 25%, with differences under 50% off and 85% right in sign). Trends between faces are barely tested. No measured case had a halogen, a precursor or a large ligand, or was on Mo or a compound.", "That check is of clean faces. Among spectators only two values were checked, water's binding among O on Ru and CO's barrier to burning among O on Rh (with 0.44 of a layer, against the measured 0.5), and the mean absolute error was 0.18 eV (20% of the mean size) in rev-vdW-DF2, 0.33 (37%) in r²SCAN+rVV10, 0.18 (21%) in optB88-vdW and 0.27 (30%) in RPBE. These are too few for a pass.", "A lower arrangement may exist. A fragment that is no step's reactant has seldom had such a start.", "Of 161 random states and tops on covered faces, a search twice as long from another seed found one lower by over 0.1 eV for 29 (18%), by 1.12 eV at most, and only a higher one for 25. It found one for 1 of the 2 that had none.", "In 14 random cases with no spin in the narrower cells, VASP's r²SCAN+rVV10 gave the saddles' heights over their two ends within 0.008 eV of this program's on average (1.0% of their mean size), and 0.04 eV at worst."], "search": "The learned potential PET-MAD relaxed 72 starts, and then 32 changes to the lowest. Some were set aside, as it bonded to a spectator (11 starts); it broke up (6 starts); a spectator rose out of contact with the slab (1 start). Another learned potential relaxed the lowest again. DFT relaxed 3 of the proposed structures.", "reaction": "2 H2O(g) + 2 CH4(g) + 2 HF(g) → CF2C(O)O* + 7 H2(g)", "its_energy_eV": {"covered": {"rev-vdW-DF2": 4.14, "r²SCAN+rVV10": 4.17, "optB88-vdW": 3.97, "RPBE": 6.0, "range": "2.03 eV, 44% of their mean size (0.20 eV without RPBE)", "signs": "agree"}, "clean": {"rev-vdW-DF2": 3.99, "r²SCAN+rVV10": 4.01, "optB88-vdW": 3.84, "RPBE": 5.7}}, "rise_from_the_clean_face_eV": {"rev-vdW-DF2": 0.15, "r²SCAN+rVV10": 0.16, "optB88-vdW": 0.13, "RPBE": 0.3, "range": "0.17 eV, 92% of their mean size (0.03 eV without RPBE)", "signs": "agree"}, "in_rev-vdW-DF2": {"bonded": "O to 1 Ir (×2); C to 1 Ir", "bonded_on_the_clean_face": "O to 1 Ir (×2); C to 1 Ir", "bonds_to_the_slab_Å": {"O1–Ir(s)": [2.07], "O3–Ir(s)": [2.06], "C4–Ir(s)": [2.12]}, "own_bonds_Å": {"O1–C2": 1.29, "C2–O3": 1.29, "C2–C4": 1.52, "C4–F5": 1.35, "C4–F6": 1.35}, "bader_charge_e": -0.57, "bader_charges_e": {"O1": -0.98, "C2": 1.51, "O3": -0.98, "C4": 1.12, "F5": -0.61, "F6": -0.61}, "work_function_eV": {"the_layer_alone": 7.64, "with_it": 7.55}, "wavenumbers_cm-1": "65 102 149 203 220 268 332 371 407 512 533 588 694 786 1093 1105 1217 1322", "to_the_nearest_spectators_Å": ["O1–F(l) 2.84", "O1–F(l) 2.90", "O3–F(l) 2.91"], "structure_Å": "O1 0.00 0.00 2.03; C2 -1.14 0.59 2.14; O3 -2.28 0.00 2.02; C4 -1.14 2.11 2.20; F5 -2.24 2.64 2.79; F6 -0.05 2.64 2.77; Ir(s) 0.22 -0.15 -0.02; Ir(s) -2.52 -0.14 -0.02; Ir(s) -1.15 2.25 0.08; F(l) -1.12 -2.61 1.89; F(l) 2.89 -0.11 1.89; F(l) -5.19 -0.13 1.89"}, "run_times": ["a search for a fragment's layers with the learned potential PET-MAD (118 atoms): 2,085 s on 16 vCPUs (AMD EPYC).", "anneals by molecular dynamics, and relaxations with a learned potential, and not DFT (104 atoms): 139 s on one shared H100.", "relaxations with a learned potential, and not DFT, 2 runs (104 to 110 atoms): 1 s each on one shared H100.", "rev-vdW-DF2 relaxation of a slab in our DFT code, 7 runs (104 to 110 atoms): 63 to 156 s each on 16 vCPUs (AMD EPYC, Intel Xeon).", "rev-vdW-DF2 single point on a slab in our DFT code, with a search for lower electronic states, 3 runs (104 to 110 atoms): 214 to 710 s each on 16 vCPUs (AMD EPYC, Intel Xeon).", "a search for a fragment's poses with the learned potential PET-MAD (102 atoms): 746 s on 16 vCPUs (AMD EPYC).", "a search for a fragment's poses among spectators with the learned potential PET-MAD (110 atoms): 555 s on 16 vCPUs (Intel Xeon).", "r²SCAN+rVV10 single point on a slab in our DFT code, with a search for lower electronic states, 2 runs (104 to 110 atoms): 203 to 596 s each on 16 vCPUs (AMD EPYC, Intel Xeon).", "optB88-vdW single point on a slab in our DFT code, with a search for lower electronic states, 2 runs (104 to 110 atoms): 80 to 161 s each on 16 vCPUs (AMD EPYC, Intel Xeon).", "RPBE single point on a slab in our DFT code, with a search for lower electronic states, 2 runs (104 to 110 atoms): 52 to 126 s each on 16 vCPUs (AMD EPYC, Intel Xeon).", "rev-vdW-DF2 force constants of an adsorbate by finite differences in our DFT code (110 atoms): 974 s on 16 vCPUs (AMD EPYC)."]}